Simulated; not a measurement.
{"formula": "Sr3Ti2RuO9", "space_group": "P-3m1", "property": "lattice thermal conductivity", "of": {"temperature_K": 300}, "method": {"name": "harmonic phonons by finite displacements in r²SCAN", "program": "Our DFT code for the forces and phonopy 4.13 for the interpolation, with our own scripts for the force constants and sums", "known_error": "In our tests of r²SCAN, 11 of 136 crystals with a measured structure had an imaginary mode, and in 7 crystals whose lowest mode was at 20i to 73i cm⁻¹, VASP's lay within 9 cm⁻¹ of it."}, "notes": ["The electrons are smeared by 0.15 eV, which weakens any anomaly that comes from the Fermi surface.", "The k-points can move a metal's low modes far: in our tests a denser mesh raised one by half in one metal, and made a large imaginary one real in another.", "The spectrum is that of this magnetic state, and weak moments that the real metal lacks could hide an instability.", "The remaining notes are on the crystal's structure and ground state.", "Without a U, r²SCAN can turn an insulating oxide or halide with moments into a metal.", "r²SCAN can give a metal moments that are too large, or that the real one lacks, and can choose the wrong order."], "caution": "Some of these results are doubtful; see the notes after them.", "structure": {"cell": {"a": 5.531, "c": 6.78}, "sites": [["Sr", "1a", 0, 0, 0], ["Sr", "2d", "1/3", "2/3", 0.3327], ["Ti", "2d", "1/3", "2/3", 0.8341], ["Ru", "1b", 0, 0, 0.5], ["O", "3e", 0.5, 0, 0], ["O", "6i", 0.1675, 0.8325, 0.6678]], "relaxed_in": "r²SCAN", "starting_structure": "a calculated one from the Alexandria database"}, "values": {"conductivity_W_per_m_K": null}, "ground_state": {"method": "r²SCAN", "program": "our DFT code", "energy_above_hull_meV_per_atom": 0, "magnetic_order": "ferromagnetic"}, "notes_on_the_results": {"notes": ["No conductivity was calculated, since the Boltzmann equation needs every phonon to be real.", "There are imaginary modes at 1 of the 4 wavevectors that were calculated. The lowest calculated mode is 57i cm⁻¹ at A. It has 100% of its kinetic energy on O. O moves furthest. So in r²SCAN the crystal would distort at 0 K, but that functional can invent such a mode in a magnetic metal. In our test it gave a stable ferromagnet (hcp Co) a mode of about 250i cm⁻¹ in two codes, where PBEsol has a real one at 266 cm⁻¹.", "The remaining notes are on the crystal's structure and ground state.", "The Ru ions lie on a symmetry axis and, by a rough count from the net moment, may have their d level partly filled. Uniform strains that split it led to no clearly lower state, but no run started from a Jahn–Teller distortion that alternates from ion to ion. So r²SCAN could have missed a gap that needs such a distortion, or an order of the orbitals or charges.", "The ground state's Fermi level lies about 0.7 eV below a gap of about 0.8 eV, with 2 holes between them for every 15 atoms.", "The ground state leaves out spin–orbit coupling, which is strong on Ru, and can change or remove the moments, and with them the order and any gap."]}, "run_times": {"this_property": ["Our DFT code, r²SCAN single point, 13 runs (spin-polarised): from 14 s (15 atoms, 288 k-points) to 1.8 min (30 atoms, 144 k-points) on 16 vCPUs (AMD EPYC), summing to 13 min.", "Our DFT code, r²SCAN single point, 68 runs (spin-polarised): from 27 s (15 atoms, 800 k-points) to 4.7 min (30 atoms, 400 k-points) on 16 vCPUs (AMD EPYC), summing to 2.4 h.", "phonopy, phonon spectrum and thermal properties from given force constants (15 atoms): 2 s on 4 vCPUs (AMD EPYC).", "phonopy, phonon density of states from given force constants (15 atoms): 2 s on 4 vCPUs (AMD EPYC).", "Together these used 42 vCPU-hours."]}}